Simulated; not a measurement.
{"material": "amorphous SiO₂/largely crystalline HfO₂ with an oxide layer of 50% Ba and 50% Nb", "family": "dipole layers between amorphous silica and largely crystalline hafnia", "design": {"dopant": "Ba", "codopant": "Nb", "share": 50}, "added_cations_1e14_per_cm2": {"Ba": 3.63, "Nb": 3.63}, "method": "Learned potentials made this structure. NEP89 quenched the two films, and PET-MAD relaxed them, and then, with every mass set to 25 u, melted the middle of the stack at 5000 K, held it at 3200 K for 4.5 ps, cooled it to 1400 K in 9 ps and then to 100 K, and relaxed it. r²SCAN at 500 eV (PAW, Γ point, dipole correction) then relaxed it for up to 12 steps, towards 0.12 eV/Å. Atoms tagged 0 stayed where the potentials put them, and those tagged 2 moved as one body. The undoped stacks' and crystalline oxides' values were calculated beforehand in the DFT code, with the same PAW files. A threshold shift is the vacuum step of a blank, which is the same stack with a layer of HfO₂, less this stack's.", "check_against_measurements": "This method missed its check: for six elements, differences between mean shifts were 0.32 V off, where 0.25 was allowed and predicting no change gives 0.44. That supports a large change's direction, and not its size. The other quantities are unchecked. No measured shift was compared for Ba. No measured shift was compared for Nb.", "limits": "There is no silicon channel, gate metal or fixed charge, and the layer was put at the interface by hand. The potentials have no explicit long-range electrostatics. PET-MAD's energies favour large dipoles more than r²SCAN's do, so it probably exaggerates differences between layers. The slab's free faces can set its gap. The melt's height is fixed by an assumed volume for each oxide, which the added thickness mostly repeats.", "note": "This is one small glass. Its step scatters from glass to glass by 0.6 to 1.2 V, depending on the layer, so only the mean of many is a prediction. A state's shares are as the DFT code divides it among the atoms, and another division would give other shares.", "zero_of_the_shifts": "The blank only adds HfO₂ to HfO₂, which should shift nothing, yet its vacuum step lies 0.26 ± 0.05 V from that of the stack with no layer, for an unknown cause. So the zero of these shifts is unsure by about that much, and those from the blank were mostly more negative than the measured ones.", "threshold_shift_of_all_cells_V": {"mean": -0.804, "standard_error": 0.074, "cells": 128, "mean_from_the_stack_with_no_layer": -0.539}, "r2SCAN": {"vacuum_step_hafnia_less_silica_eV": -0.753, "slab_gap_eV": 3.42, "highest_filled_state_shares": {"O": 0.95, "Si": 0.0, "Hf": 0.05, "Nb": 0.0, "Ba": 0.0}, "lowest_empty_state_shares": {"O": 0.31, "Si": 0.01, "Hf": 0.02, "Nb": 0.65, "Ba": 0.01}, "threshold_shift_V": -0.664, "largest_force_left_eV_per_angstrom": 0.072, "dopants": {"Ba": {"effective_coordination_number": 5.87, "oxygen_bond_angstrom": 2.805, "share_of_its_oxygens_on_Si": 0.48, "share_of_its_oxygens_on_Hf": 0.43}, "Nb": {"effective_coordination_number": 4.87, "oxygen_bond_angstrom": 1.932, "share_of_its_oxygens_on_Si": 0.35, "share_of_its_oxygens_on_Hf": 0.41}}, "Si_O_Si_bridges": 43, "oxygens_on_one_Si": 10, "O_O_bonds": 0}, "structure_from_the_learned_potentials": {"cell_angstrom": [10.5, 10.5, 30.0], "elements": "O O O O O O Si O O O O O Si Si O O Si O O Si O O Si Si O O O Si O Si Si O O O O O Si O O O Si O O Si Si Si O Si Si Si Si Si O O Si Si O O O O O Si O O Si O O O O O O O Hf O Hf Hf O Hf Hf Hf O Hf O O O O O O O Hf Hf O Hf Hf O O O O Hf O O O Hf O O O O Hf O O O O O Hf O O O Hf Hf Hf O Hf O O O Hf Hf O O O O O O O O O O Hf Hf O O O Hf O O Nb Ba Nb Nb O O O O Ba O Nb O O Ba Ba O O O O O O", "tags": "1101110100001111010000111111010101100110101000101111100111111001100000012111212122221221212121112122112121121112211121111222212211221222212111221111111111111111111111", "positions_angstrom": [[6.79, 3.185, 11.484], [3.787, 0.838, 11.028], [5.738, 10.232, 6.357], [5.668, 9.629, 12.669], [2.438, 5.177, 13.066], [5.064, 2.451, 9.488], [6.43, 6.566, 7.585], [1.276, 5.44, 10.892], [1.25, 0.537, 7.47], [0.655, 1.933, 5.35], [3.642, 8.702, 6.795], [6.142, 5.999, 9.107], [6.537, 2.589, 13.012], [4.919, 6.53, 10.092], [10.052, 1.359, 9.178], [2.507, 1.408, 13.3], [0.728, 7.141, 7.986], [2.332, 2.008, 9.333], [9.621, 7.134, 5.439], [8.644, 1.46, 8.324], [10.139, 5.967, 7.743], [3.02, 0.403, 5.677], [2.655, 4.804, 11.517], [6.94, 10.416, 12.072], [8.027, 9.244, 11.842], [6.615, 0.677, 10.676], [9.898, 7.379, 11.616], [1.949, 5.581, 14.512], [0.461, 9.756, 5.244], [5.424, 8.031, 12.814], [0.999, 1.764, 8.506], [3.973, 5.415, 10.797], [2.16, 6.698, 7.334], [0.963, 7.571, 9.51], [2.906, 3.234, 11.508], [4.944, 6.432, 6.871], [1.363, 0.512, 5.853], [7.684, 2.505, 9.106], [1.936, 7.79, 11.954], [7.773, 0.113, 8.098], [3.824, 1.383, 9.484], [8.379, 9.39, 5.928], [7.054, 3.57, 14.141], [7.14, 9.61, 6.985], [4.124, 10.233, 6.734], [3.674, 7.267, 7.506], [10.434, 2.374, 12.761], [10.28, 2.947, 6.334], [0.877, 7.03, 11.0], [9.45, 8.775, 12.476], [2.324, 8.272, 13.454], [6.528, 2.232, 10.18], [10.486, 4.45, 19.164], [0.056, 8.493, 7.39], [9.87, 8.713, 5.938], [3.567, 1.938, 12.232], [3.927, 8.03, 13.501], [1.622, 9.554, 14.005], [4.927, 2.286, 13.026], [0.472, 5.069, 15.0], [2.122, 2.578, 16.751], [9.252, 5.818, 6.387], [8.962, 2.128, 6.872], [5.52, 7.385, 11.318], [0.062, 4.889, 16.629], [9.746, 4.379, 5.743], [3.961, 7.389, 9.101], [6.796, 8.162, 7.648], [7.65, 5.815, 6.792], [4.055, 0.388, 8.228], [0.745, 3.134, 7.65], [1.832, 7.191, 14.628], [5.285, 6.581, 23.226], [7.133, 4.373, 18.95], [5.343, 0.295, 19.452], [8.796, 5.636, 19.286], [5.284, 2.697, 24.699], [7.036, 8.213, 20.607], [3.534, 3.993, 24.329], [1.812, 0.23, 19.512], [1.785, 2.698, 24.701], [7.036, 9.244, 24.326], [0.035, 0.214, 22.94], [7.034, 2.744, 22.744], [5.302, 9.317, 20.886], [5.287, 7.949, 24.697], [5.284, 10.39, 24.751], [4.482, 2.672, 16.239], [3.532, 2.742, 22.744], [1.716, 5.607, 19.433], [3.534, 9.244, 24.326], [8.758, 9.352, 20.914], [7.032, 3.993, 24.329], [0.018, 3.048, 20.651], [5.297, 6.804, 21.046], [1.812, 4.121, 20.87], [3.534, 0.216, 22.937], [7.069, 9.646, 19.091], [8.782, 6.58, 23.227], [0.038, 7.994, 22.74], [3.558, 9.599, 19.078], [8.861, 1.61, 21.041], [0.035, 9.241, 24.328], [1.808, 1.581, 21.087], [3.536, 5.466, 22.94], [1.802, 6.825, 21.088], [5.234, 1.6, 21.071], [1.784, 6.58, 23.224], [9.313, 5.806, 17.062], [8.759, 4.161, 20.858], [7.064, 1.669, 19.182], [8.785, 7.948, 24.698], [8.784, 10.39, 24.756], [7.059, 3.053, 20.619], [3.362, 4.244, 18.902], [1.664, 0.238, 17.385], [0.035, 2.741, 22.747], [8.738, 0.305, 19.427], [0.016, 8.256, 20.653], [3.503, 2.927, 20.608], [0.099, 6.966, 19.117], [5.286, 1.33, 23.226], [3.536, 7.993, 22.742], [1.784, 5.139, 24.752], [5.284, 5.14, 24.753], [5.352, 5.587, 19.286], [1.784, 1.33, 23.228], [8.786, 2.699, 24.702], [3.631, 10.09, 15.677], [5.242, 4.099, 20.674], [8.781, 5.139, 24.755], [7.033, 5.466, 22.939], [1.815, 9.302, 20.926], [7.038, 7.994, 22.741], [1.784, 7.948, 24.696], [7.037, 0.218, 22.939], [1.785, 10.389, 24.754], [3.57, 8.174, 20.61], [0.033, 3.994, 24.331], [3.499, 1.58, 19.05], [3.551, 6.79, 19.083], [8.766, 6.828, 21.002], [8.786, 1.331, 23.23], [0.032, 5.466, 22.941], [9.344, 8.253, 13.98], [0.661, 0.902, 13.341], [8.353, 5.707, 13.484], [0.232, 1.601, 16.972], [3.576, 0.928, 16.805], [5.312, 0.534, 17.424], [6.971, 6.889, 19.027], [6.312, 7.249, 13.887], [10.374, 10.078, 12.17], [7.079, 2.76, 16.675], [5.058, 5.172, 17.253], [3.456, 4.105, 16.927], [9.108, 0.696, 17.349], [0.014, 9.697, 19.17], [0.085, 8.659, 16.144], [4.862, 7.696, 16.065], [10.008, 3.345, 16.678], [0.216, 1.761, 19.048], [0.096, 0.926, 15.194], [1.538, 5.224, 17.296], [3.246, 5.19, 15.387], [7.298, 1.12, 13.123]]}, "structure_after_r2SCAN": {"cell_angstrom": [10.5, 10.5, 30.0], "elements": "O O O O O O Si O O O O O Si Si O O Si O O Si O O Si Si O O O Si O Si Si O O O O O Si O O O Si O O Si Si Si O Si Si Si Si Si O O Si Si O O O O O Si O O Si O O O O O O O Hf O Hf Hf O Hf Hf Hf O Hf O O O O O O O Hf Hf O Hf Hf O O O O Hf O O O Hf O O O O Hf O O O O O Hf O O O Hf Hf Hf O Hf O O O Hf Hf O O O O O O O O O O Hf Hf O O O Hf O O Nb Ba Nb Nb O O O O Ba O Nb O O Ba Ba O O O O O O", "tags": "1101110100001111010000111111010101100110101000101111100111111001100000012111212122221221212121112122112121121112211121111222212211221222212111221111111111111111111111", "positions_angstrom": [[6.81, 3.016, 11.596], [3.777, 0.723, 10.99], [5.738, 10.232, 6.357], [5.575, 9.45, 12.531], [2.692, 5.096, 13.04], [5.098, 2.385, 9.564], [6.43, 6.566, 7.585], [1.245, 5.264, 10.962], [1.25, 0.537, 7.47], [0.655, 1.933, 5.35], [3.642, 8.702, 6.795], [6.142, 5.999, 9.107], [6.496, 2.374, 13.108], [4.863, 6.426, 10.061], [10.056, 1.352, 9.17], [2.476, 1.116, 13.241], [0.728, 7.141, 7.986], [2.348, 2.011, 9.311], [9.621, 7.134, 5.439], [8.644, 1.46, 8.324], [10.139, 5.967, 7.743], [3.02, 0.403, 5.677], [2.676, 4.657, 11.495], [6.904, 10.231, 12.074], [7.999, 9.057, 11.915], [6.676, 0.553, 10.687], [9.826, 7.161, 11.584], [2.254, 5.249, 14.561], [0.461, 9.756, 5.244], [5.371, 7.873, 12.836], [0.999, 1.764, 8.506], [3.898, 5.232, 10.591], [2.16, 6.698, 7.334], [0.963, 7.442, 9.549], [2.86, 3.076, 11.564], [4.944, 6.432, 6.871], [1.363, 0.512, 5.853], [7.695, 2.472, 9.163], [1.846, 7.575, 12.07], [7.773, 0.113, 8.098], [3.827, 1.357, 9.493], [8.379, 9.39, 5.928], [7.05, 3.322, 14.245], [7.14, 9.61, 6.985], [4.124, 10.233, 6.734], [3.674, 7.267, 7.506], [10.286, 2.021, 13.023], [10.28, 2.947, 6.334], [0.837, 6.855, 11.034], [9.412, 8.51, 12.524], [2.304, 7.976, 13.582], [6.56, 2.123, 10.246], [10.948, 3.88, 19.276], [0.056, 8.493, 7.39], [9.87, 8.713, 5.938], [3.533, 1.759, 12.242], [3.91, 7.844, 13.546], [1.59, 9.217, 14.213], [4.876, 2.128, 13.057], [0.865, 4.571, 15.073], [2.54, 2.138, 16.753], [9.252, 5.818, 6.387], [8.962, 2.128, 6.872], [5.445, 7.118, 11.388], [0.489, 4.418, 16.695], [9.746, 4.379, 5.743], [3.961, 7.389, 9.101], [6.796, 8.162, 7.648], [7.65, 5.815, 6.792], [4.055, 0.388, 8.228], [0.745, 3.134, 7.65], [1.972, 6.841, 14.77], [5.748, 5.962, 23.302], [7.549, 3.777, 18.979], [5.777, -0.313, 19.486], [9.243, 5.048, 19.372], [5.747, 2.078, 24.775], [7.495, 7.621, 20.693], [3.997, 3.374, 24.405], [2.282, -0.36, 19.568], [2.248, 2.079, 24.778], [7.499, 8.626, 24.403], [0.498, -0.404, 23.017], [7.497, 2.125, 22.821], [5.757, 8.73, 20.939], [5.75, 7.331, 24.773], [5.747, 9.771, 24.827], [4.987, 2.286, 16.453], [3.996, 2.124, 22.82], [2.166, 5.033, 19.53], [3.998, 8.625, 24.403], [9.207, 8.759, 20.985], [7.495, 3.375, 24.405], [0.479, 2.466, 20.737], [5.761, 6.205, 21.114], [2.292, 3.522, 20.942], [3.998, -0.403, 23.013], [7.524, 9.038, 19.138], [9.246, 5.961, 23.303], [0.501, 7.375, 22.816], [3.991, 8.976, 19.152], [9.321, 1.015, 21.086], [0.498, 8.622, 24.404], [2.276, 0.972, 21.16], [3.999, 4.847, 23.016], [2.252, 6.234, 21.185], [5.699, 0.995, 21.133], [2.247, 5.961, 23.301], [9.756, 5.329, 17.182], [9.181, 3.552, 20.909], [7.473, 1.067, 19.209], [9.248, 7.33, 24.774], [9.247, 9.772, 24.832], [7.483, 2.446, 20.667], [3.832, 3.67, 18.924], [2.163, -0.258, 17.395], [0.499, 2.122, 22.823], [9.166, -0.288, 19.492], [0.474, 7.682, 20.738], [3.969, 2.332, 20.677], [0.556, 6.391, 19.225], [5.749, 0.712, 23.302], [3.999, 7.374, 22.818], [2.247, 4.52, 24.828], [5.747, 4.521, 24.83], [5.811, 5.03, 19.354], [2.248, 0.711, 23.305], [9.249, 2.08, 24.778], [4.03, 10.039, 15.393], [5.687, 3.513, 20.731], [9.244, 4.521, 24.831], [7.496, 4.847, 23.015], [2.269, 8.724, 21.004], [7.501, 7.376, 22.817], [2.247, 7.329, 24.772], [7.5, -0.401, 23.015], [2.249, 9.77, 24.83], [4.012, 7.586, 20.702], [0.497, 3.375, 24.407], [3.973, 0.994, 19.119], [3.976, 6.211, 19.199], [9.227, 6.226, 21.094], [9.25, 0.712, 23.306], [0.495, 4.847, 23.017], [9.308, 7.908, 13.999], [0.666, 0.586, 13.454], [8.155, 5.471, 13.315], [0.734, 1.154, 17.083], [3.991, 0.555, 16.804], [5.646, -0.201, 17.419], [7.448, 6.301, 19.124], [6.316, 7.161, 13.91], [10.395, 9.769, 12.264], [7.628, 2.127, 16.664], [5.388, 4.912, 17.281], [3.906, 3.76, 16.955], [9.578, 0.164, 17.49], [0.473, 9.142, 19.244], [0.06, 8.258, 16.236], [5.01, 7.556, 16.177], [10.438, 2.879, 16.814], [0.757, 1.233, 19.107], [0.263, 0.572, 15.337], [1.971, 4.744, 17.373], [3.581, 4.796, 15.358], [7.208, 0.884, 13.193]]}, "run_times": ["melt and quench of 2 cells with the learned potential PET-MAD, 64 runs (166 atoms): 2,887 to 5,037 s each on 4 vCPUs (AMD EPYC, Intel Xeon).", "r²SCAN relaxation, 128 runs (166 atoms): 111 to 1,310 s each on 16 vCPUs (AMD EPYC, Intel Xeon).", "HSE06 single point, 4 runs (166 atoms): 377 to 458 s each on 16 vCPUs (AMD EPYC)."]}